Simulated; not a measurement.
{"formula": "Y2PtAu", "space_group": "P2_1/m", "property": "plasma frequency and Fermi velocity", "method": {"name": "r²SCAN", "program": "The DFT code and BoltzTraP2 26.3.1", "known_error": "In our tests on 28 metals, its plasma frequencies missed the measured ones by 13% in the median and were mostly too high, most of all in the magnets Fe and FeSn, at 1.7 and 2.6 times the measured."}, "notes": ["BoltzTraP2 interpolated the bands from 6177 irreducible k-points. The sums over the Fermi surface are at 300 K, without spin–orbit coupling. The plasma frequency is Drude's, unscreened. All electrons are taken to have one mean free path λ, which isn't calculated. Correlations that make electrons heavier are left out."], "caution": "The crystal's structure or ground state is in some doubt; see the notes after the results.", "values": {"plasma_frequency_eV": 3.93, "rms_fermi_velocity_1e5_m_per_s": 4.89, "resistivity_times_mean_free_path_1e-16_ohm_m2": 16.9, "lowest_plasma_frequency_eV": 3.2, "highest_plasma_frequency_eV": 4.43, "resistivity_times_mean_free_path_along_best_axis_1e-16_ohm_m2": 13.8, "resistivity_times_mean_free_path_along_worst_axis_1e-16_ohm_m2": 24.9}, "structure": {"cell": {"a": 5.683, "b": 4.557, "c": 7.541, "beta": 109.91}, "sites": [["Y", "2e", 0.2174, 0.25, 0.4346], ["Y", "2e", 0.2317, 0.25, 0.9269], ["Pt", "2e", 0.671, 0.25, 0.2927], ["Au", "2e", 0.679, 0.25, 0.7928]], "relaxed_in": "r²SCAN", "starting_structure": "a calculated one from the Alexandria database"}, "ground_state": {"method": "r²SCAN", "program": "dft", "energy_above_hull_meV_per_atom": 0, "magnetic_order": "none"}, "notes_on_the_results": {"notes": ["The plasma frequency is 4.43 eV along b, 4.06 at 2° from c and 3.20 at 2° from the normal to the bc plane, with a root mean square of 3.93. On their own k-mesh, these sums have 0.57 states per eV and atom at the Fermi level.", "The resistivity times λ is 13.8 × 10⁻¹⁶ Ω m² along b, 15.4 at 3° from c and 24.9 at 3° from the normal to the bc plane, with a harmonic mean of 16.9.", "The remaining notes are on the crystal's structure and ground state.", "Learned potentials relaxed some other structures of this formula and put them higher, and DFT didn't calculate them, so one may still be lower."]}, "run_times": {"this_property": ["r²SCAN single point with band energies, 14 runs (8 atoms, 240 k-points): from 10 s (bands at 126 k-points) to 35 s (bands at 1,235 k-points) on 16 vCPUs (AMD EPYC), summing to 5.4 min.", "BoltzTraP2, band interpolation and Boltzmann transport, 4 runs (8 atoms, 6 bands): from 4 s (126 irreducible k-points) to 25 s (2,255 irreducible k-points) on 4 vCPUs (AMD EPYC), summing to 42 s.", "BoltzTraP2, band interpolation and Boltzmann transport (8 atoms, 6 bands, 6,177 irreducible k-points): 2.2 min on 32 vCPUs (AMD EPYC).", "Together these used 2.7 vCPU-hours."]}}